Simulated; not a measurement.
{"material": "Y₂C on diamond(110)", "family": "contacts to diamond", "design": {"semiconductor": "diamond", "face": "(110)", "contact": "Y2C", "termination": null}, "name": "Y₂C on diamond(110)", "semiconductor": "diamond", "semiconductor_face": "(110)", "contact": "Y2C", "contact_structure": "relaxed from COD 1531888", "contact_space_group": "R-3m", "spin": "none, so any magnetic order is left out", "terminating_element": null, "segregated_element": null, "method": "Periodic cells of alternating semiconductor and contact, each with two interfaces and its own orientation of the contact, which takes the strain. The learned potential PET-MAD chose each cell's endings and arrangement. Our DFT code then relaxed all but the semiconductor's middle in r²SCAN (PAW, 480 eV). A barrier joins r²SCAN's Fermi level to the bulk's HSE06 band edges through the electrostatic potential in that middle, with spin–orbit coupling in the valence edge. It and the interface energy are means of the cell's two interfaces. The interface energy is against the bulk semiconductor and the strained contact, whose strain energy is the learned potential's, at the chemical potentials given, which are in the middle of any range that is left free, and against the pure element for any added atoms. That with no reservoir has each cell at the potentials that favour it least, of those that the two crystals allow. A relaxation has settled once its forces are under 0.12 eV/Å and the next step promises under 0.03 eV, or once they are under 0.35 eV/Å and two steps have gained under 0.03 eV.", "check_against_measurements": {"summary": "This method failed its comparison with measurements on such contacts. Against published hole barriers of 38 contacts on bare or terminated diamond, it was 0.62 eV off (root mean square), and 0.31 eV too high on average. The difference between two contacts or terminations was 0.66 eV off, which ties with the 0.67 eV of predicting none. Compounds and interface energies are unchecked. That comparison came before terminated faces were made to keep their order, and a rerun of most of those cases was no better. The calculated gap is 5.30 eV, against a measured 5.47 (as quoted by Baumann and Nemanich, Journal of Applied Physics 83, 2072, 1998). So these values are this method's, and aren't known to be a real contact's.", "properties": {}}, "notes": ["with one cell, the barrier is that of the arrangement found, and another search could give a different one", "every interface is clean and at 0 K; the search lets the outer 3 to 4 Å of each crystal mix, which for a reactive metal can take up most or all of the contact, as that may be only 11 Å thick", "the search is short and can miss the lowest arrangement, and the barriers have no image lowering or band bending", "the k-mesh is shifted to leave out the zone's centre, so states at a band's very edge aren't sampled; a negative barrier means that the Fermi level lies in the band, and its size is rough", "VASP supplied the band edges' small steps from the k-mesh to the true extrema, and the spin–orbit shift"], "electron_barrier_eV": 4.04, "hole_barrier_eV": 1.25, "hse06_band_gap_eV": 5.3, "interface_energy_J_per_m2": 3.77, "interface_energy_with_no_reservoir_J_per_m2": 3.77, "values_are": "means over the cells", "cells_without_a_result": 0, "barrier_standard_error_eV": 0.14, "barrier_standard_error_is": "from the 0.14 eV by which such a contact's cells usually scatter", "chemical_potentials_against_the_elements_eV": {"C": 0.0, "Y": -0.71}, "cells": [{"contact_face": "(10-11)", "contact_strains_percent": [4.7, -4.9], "area_angstrom2": 44.8, "formula": "C128Y20", "electron_barrier_eV": 4.04, "hole_barrier_eV": 1.25, "interface_energy_J_per_m2": 3.77, "k_mesh": [4, 4, 1], "largest_force_eV_per_angstrom": 0.31, "relaxation_settled": true, "thickest_mixed_layer_angstrom": 0.0, "contact_atoms": 28, "contact_atoms_over_3.6_angstrom_from_the_semiconductors": 16, "structure_from_the_learned_potential": {"lattice_angstrom": [[-5.035, 3.561, 0.0], [-2.518, -7.121, 0.0], [-4.266, -1.505, 29.772]], "species": ["Y", "Y", "C", "C", "Y", "Y", "Y", "Y", "C", "C", "C", "C", "C", "C", "C", "C", "C", "C", "C", "C", "C", "C", "C", "C", "C", "C", "C", "C", "C", "C", "C", "C", "C", "C", "C", "C", "C", "C", "C", "C", "C", "C", "C", "C", "C", "C", "C", "C", "C", "C", "C", "C", "C", "C", "C", "C", "C", "C", "C", "C", "C", "C", "C", "C", "C", "C", "C", "C", "C", "C", "C", "C", "C", "C", "C", "C", "C", "C", "C", "C", "C", "C", "C", "C", "C", "C", "C", "C", "C", "C", "C", "C", "C", "C", "C", "C", "C", "C", "C", "C", "C", "C", "C", "C", "C", "C", "C", "C", "C", "C", "C", "C", "C", "C", "C", "C", "C", "C", "C", "C", "C", "C", "C", "C", "C", "C", "C", "C", "Y", "Y", "Y", "Y", "C", "C", "Y", "Y", "C", "C", "Y", "Y", "Y", "Y", "Y", "Y", "C", "C", "Y", "Y"], "cartesian_positions_angstrom": [[-3.903, 2.18, -11.35], [-5.213, -1.35, -11.265], [-3.276, -0.021, -10.446], [-4.492, -3.601, -10.355], [-2.68, -2.142, -9.153], [-3.975, -5.82, -9.128], [-4.689, 0.534, -8.485], [-5.836, -3.101, -8.42], [-1.26, -1.74, -7.006], [-2.545, -0.899, -6.984], [-5.008, 2.68, -6.977], [-3.812, -1.774, -6.95], [-3.715, 1.848, -6.904], [-4.966, -4.51, -6.859], [-5.064, -0.973, -6.823], [-3.747, -5.308, -6.81], [-2.527, -4.523, -6.816], [-6.319, -1.663, -6.726], [-2.531, 0.01, -5.71], [-1.266, -2.642, -5.694], [-2.521, -3.504, -5.688], [-3.778, 0.897, -5.674], [-3.772, -2.674, -5.678], [-0.01, -0.008, -5.679], [-5.039, 0.044, -5.668], [-1.26, 0.849, -5.659], [-5.025, -3.536, -5.656], [-6.311, -2.709, -5.644], [-1.266, -1.776, -4.414], [-2.525, -0.881, -4.424], [-3.773, -1.776, -4.416], [-5.044, 2.664, -4.415], [-3.781, 1.788, -4.402], [-2.518, -4.448, -4.409], [-3.776, -5.348, -4.395], [-6.294, -1.774, -4.39], [-5.03, -0.882, -4.403], [-5.031, -4.453, -4.405], [-2.518, 0.0, -3.147], [-3.777, -2.67, -3.147], [-5.036, -3.561, -3.147], [-3.777, 0.89, -3.147], [0.0, 0.0, -3.147], [-1.259, -2.67, -3.147], [-2.518, -3.561, -3.147], [-1.259, 0.89, -3.147], [-5.036, 0.0, -3.147], [-6.294, -2.67, -3.147], [-3.777, -5.341, -1.888], [-2.518, -0.89, -1.888], [-3.777, -1.78, -1.888], [-5.036, -4.451, -1.888], [-6.294, -1.78, -1.888], [-5.036, 2.67, -1.888], [-1.259, -1.78, -1.888], [-2.518, -4.451, -1.888], [-3.777, 1.78, -1.888], [-5.036, -0.89, -1.888], [-2.518, -3.561, -0.629], [-1.259, 0.89, -0.629], [-2.518, 0.0, -0.629], [-3.777, -2.67, -0.629], [-5.036, 0.0, -0.629], [-6.294, -2.67, -0.629], [0.0, 0.0, -0.629], [-1.259, -2.67, -0.629], [-5.036, -3.561, -0.629], [-3.777, 0.89, -0.629], [-1.259, -1.78, 0.629], [-2.518, -4.451, 0.629], [-3.777, -5.341, 0.629], [-2.518, -0.89, 0.629], [-3.777, 1.78, 0.629], [-5.036, -0.89, 0.629], [-6.294, -1.78, 0.629], [-5.036, 2.67, 0.629], [-3.777, -1.78, 0.629], [-5.036, -4.451, 0.629], [0.0, 0.0, 1.888], [-1.259, -2.67, 1.888], [-2.518, -3.561, 1.888], [-1.259, 0.89, 1.888], [-5.036, -3.561, 1.888], [-3.777, 0.89, 1.888], [-5.036, 0.0, 1.888], [-6.294, -2.67, 1.888], [-2.518, 0.0, 1.888], [-3.777, -2.67, 1.888], [-6.294, -1.78, 3.147], [-5.036, 2.67, 3.147], [-1.259, -1.78, 3.147], [-2.518, -4.451, 3.147], [-3.777, -1.78, 3.147], [-5.036, -4.451, 3.147], [-3.777, 1.78, 3.147], [-5.036, -0.89, 3.147], [-3.777, -5.341, 3.147], [-2.518, -0.89, 3.147], [-1.255, 0.895, 4.397], [-2.524, -0.007, 4.394], [-2.518, -3.562, 4.41], [-1.266, -2.673, 4.409], [-5.042, -0.002, 4.409], [-7.558, -3.558, 4.408], [-5.032, -3.564, 4.412], [-6.291, -2.668, 4.404], [-3.778, -2.677, 4.415], [-3.776, 0.883, 4.408], [-2.525, -0.926, 5.658], [-3.778, -5.31, 5.653], [-1.258, -1.768, 5.668], [-3.784, -1.79, 5.686], [-3.777, 1.816, 5.682], [-5.034, -4.454, 5.686], [-2.522, -4.453, 5.677], [-5.032, 2.649, 5.687], [-6.298, -1.772, 5.667], [-5.034, -0.942, 5.69], [-1.281, 0.804, 6.817], [-2.532, 0.052, 6.844], [-2.539, -7.063, 6.862], [-5.015, 0.079, 6.839], [-3.776, 0.806, 6.838], [-2.497, -3.521, 6.925], [-1.227, -2.733, 6.888], [-3.77, -2.694, 6.96], [-6.332, -2.692, 6.897], [-5.03, -3.553, 6.927], [-3.479, -4.955, 8.618], [-2.276, -1.449, 8.651], [-5.355, -2.397, 8.972], [-4.382, 1.3, 9.62], [-4.987, -4.394, 10.517], [-3.839, -0.887, 10.325], [-3.163, -3.211, 11.404], [-1.902, 0.356, 11.652], [-1.043, -1.924, 11.188], [-2.58, -5.487, 13.164], [-7.897, -3.979, 14.396], [-5.682, 0.731, 13.235], [-5.638, -1.346, 11.742], [-5.582, -3.13, 13.631], [-3.646, -4.646, 15.273], [-3.11, -1.108, 15.496], [-7.031, 0.415, 16.285], [-6.026, 3.882, 16.396], [-6.366, -1.946, 17.24], [-5.192, 1.62, 17.276]]}, "structure_relaxed_in_r2scan": {"lattice_angstrom": [[-5.035, 3.561, 0.0], [-2.518, -7.121, 0.0], [-5.6, -0.727, 29.565]], "species": ["Y", "Y", "C", "C", "Y", "Y", "Y", "Y", "C", "C", "C", "C", "C", "C", "C", "C", "C", "C", "C", "C", "C", "C", "C", "C", "C", "C", "C", "C", "C", "C", "C", "C", "C", "C", "C", "C", "C", "C", "C", "C", "C", "C", "C", "C", "C", "C", "C", "C", "C", "C", "C", "C", "C", "C", "C", "C", "C", "C", "C", "C", "C", "C", "C", "C", "C", "C", "C", "C", "C", "C", "C", "C", "C", "C", "C", "C", "C", "C", "C", "C", "C", "C", "C", "C", "C", "C", "C", "C", "C", "C", "C", "C", "C", "C", "C", "C", "C", "C", "C", "C", "C", "C", "C", "C", "C", "C", "C", "C", "C", "C", "C", "C", "C", "C", "C", "C", "C", "C", "C", "C", "C", "C", "C", "C", "C", "C", "C", "C", "Y", "Y", "Y", "Y", "C", "C", "Y", "Y", "C", "C", "Y", "Y", "Y", "Y", "Y", "Y", "C", "C", "Y", "Y"], "cartesian_positions_angstrom": [[-3.446, 1.502, -11.479], [-4.717, -2.065, -11.533], [-3.134, -0.673, -10.319], [-4.346, -4.217, -10.313], [-2.801, -2.739, -8.861], [-4.042, -6.54, -8.832], [-4.679, 0.264, -8.591], [-5.976, -3.458, -8.652], [-1.263, -1.77, -6.984], [-2.555, -0.924, -6.969], [-5.039, 2.663, -6.98], [-3.821, -1.765, -6.882], [-3.726, 1.836, -6.959], [-4.985, -4.492, -6.822], [-5.066, -0.997, -6.742], [-3.747, -5.251, -6.807], [-2.513, -4.511, -6.812], [-6.308, -1.702, -6.846], [-2.522, -0.004, -5.697], [-1.263, -2.653, -5.69], [-2.515, -3.508, -5.666], [-3.768, 0.893, -5.697], [-3.784, -2.677, -5.649], [-0.004, -0.021, -5.69], [-5.042, 0.043, -5.666], [-1.249, 0.844, -5.679], [-5.028, -3.551, -5.646], [-6.301, -2.72, -5.663], [-1.255, -1.771, -4.416], [-2.519, -0.894, -4.412], [-3.78, -1.774, -4.397], [-5.03, 2.665, -4.416], [-3.772, 1.783, -4.415], [-2.524, -4.457, -4.403], [-3.78, -5.349, -4.404], [-6.299, -1.773, -4.411], [-5.037, -0.887, -4.398], [-5.032, -4.461, -4.393], [-2.518, 0.0, -3.147], [-3.777, -2.67, -3.147], [-5.036, -3.561, -3.147], [-3.777, 0.89, -3.147], [0.0, 0.0, -3.147], [-1.259, -2.67, -3.147], [-2.518, -3.561, -3.147], [-1.259, 0.89, -3.147], [-5.036, 0.0, -3.147], [-6.294, -2.67, -3.147], [-3.777, -5.341, -1.888], [-2.518, -0.89, -1.888], [-3.777, -1.78, -1.888], [-5.036, -4.451, -1.888], [-6.294, -1.78, -1.888], [-5.036, 2.67, -1.888], [-1.259, -1.78, -1.888], [-2.518, -4.451, -1.888], [-3.777, 1.78, -1.888], [-5.036, -0.89, -1.888], [-2.518, -3.561, -0.629], [-1.259, 0.89, -0.629], [-2.518, 0.0, -0.629], [-3.777, -2.67, -0.629], [-5.036, 0.0, -0.629], [-6.294, -2.67, -0.629], [0.0, 0.0, -0.629], [-1.259, -2.67, -0.629], [-5.036, -3.561, -0.629], [-3.777, 0.89, -0.629], [-1.259, -1.78, 0.629], [-2.518, -4.451, 0.629], [-3.777, -5.341, 0.629], [-2.518, -0.89, 0.629], [-3.777, 1.78, 0.629], [-5.036, -0.89, 0.629], [-6.294, -1.78, 0.629], [-5.036, 2.67, 0.629], [-3.777, -1.78, 0.629], [-5.036, -4.451, 0.629], [0.0, 0.0, 1.888], [-1.259, -2.67, 1.888], [-2.518, -3.561, 1.888], [-1.259, 0.89, 1.888], [-5.036, -3.561, 1.888], [-3.777, 0.89, 1.888], [-5.036, 0.0, 1.888], [-6.294, -2.67, 1.888], [-2.518, 0.0, 1.888], [-3.777, -2.67, 1.888], [-6.294, -1.78, 3.147], [-5.036, 2.67, 3.147], [-1.259, -1.78, 3.147], [-2.518, -4.451, 3.147], [-3.777, -1.78, 3.147], [-5.036, -4.451, 3.147], [-3.777, 1.78, 3.147], [-5.036, -0.89, 3.147], [-3.777, -5.341, 3.147], [-2.518, -0.89, 3.147], [-1.262, 0.892, 4.415], [-2.519, 0.006, 4.392], [-2.507, -3.566, 4.406], [-1.248, -2.678, 4.408], [-5.03, 0.002, 4.405], [-7.556, -3.55, 4.41], [-5.033, -3.557, 4.407], [-6.295, -2.679, 4.414], [-3.773, -2.686, 4.402], [-3.774, 0.894, 4.403], [-2.525, -0.91, 5.638], [-3.787, -5.332, 5.697], [-1.248, -1.731, 5.659], [-3.763, -1.782, 5.658], [-3.776, 1.844, 5.669], [-5.026, -4.432, 5.689], [-2.512, -4.497, 5.68], [-5.036, 2.693, 5.682], [-6.301, -1.811, 5.704], [-5.039, -0.957, 5.672], [-1.309, 0.83, 6.943], [-2.564, 0.043, 6.792], [-2.545, -7.119, 6.972], [-5.03, 0.097, 6.766], [-3.795, 0.796, 6.758], [-2.47, -3.481, 6.817], [-1.232, -2.744, 6.802], [-3.717, -2.691, 6.896], [-6.304, -2.7, 7.001], [-4.992, -3.532, 6.963], [-3.058, -4.753, 8.725], [-1.742, -1.015, 8.703], [-4.809, -1.607, 8.796], [-3.618, 2.225, 8.76], [-4.636, -3.523, 10.2], [-3.398, 0.11, 10.087], [-3.159, -3.069, 11.948], [-1.926, 0.533, 11.882], [-1.37, -1.558, 13.213], [-2.625, -5.147, 13.251], [-7.32, -3.912, 14.518], [-6.045, -0.346, 14.51], [-5.106, 0.612, 11.54], [-6.35, -2.993, 11.641], [-4.177, -4.733, 15.037], [-2.914, -1.184, 15.029], [-7.539, 0.212, 16.271], [-6.278, 3.758, 16.29], [-7.145, -1.945, 17.547], [-5.878, 1.61, 17.568]]}}], "run_times": ["structure search with the learned potential PET-MAD (148 atoms): 959 s on 16 vCPUs (AMD EPYC).", "r²SCAN relaxation in our DFT code (148 atoms): 242 s on 16 vCPUs (AMD EPYC).", "r²SCAN single point in our DFT code (148 atoms): 124 s on 16 vCPUs (AMD EPYC)."]}